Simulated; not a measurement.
{"formula": "ScFe2Si2", "space_group": "Pbcm", "property": "lattice thermal conductivity", "of": {"temperature_K": 300}, "method": {"name": "the phonons' Boltzmann equation with three-phonon, four-phonon and isotope scattering but none by spins, and wave-like tunnelling between branches, on forces from r²SCAN", "program": "The DFT code, phono3py 4.13 and FourPhonon 1.3, with our own scripts for the force constants", "known_error": "In our test of r²SCAN near 300 K on 44 crystals that are bonded in three dimensions, it lay typically 13% above single crystals' measured values and 50% above polycrystals', and one in ten was off by a factor of 2. None of those was a metal or a magnet, or held hydrogen."}, "notes": ["The crystal is taken as perfectly ordered, and any mixing of its elements on one kind of site, as in a solid solution, would usually lower the conductivity, and greatly if their masses differ widely.", "The conductivity is a mean over directions, for the perfect lattice as it is at 0 K, whether or not that survives to this temperature.", "The force constants were fitted to the forces in 70 randomly displaced supercells, without the long-range forces of Born charges, for which the crystal's gap in r²SCAN is too narrow.", "The forces are those of the antiferromagnetic state that was calculated, at 0 K. Heat that the spins carry is left out, and so is their scattering of phonons. That scattering would lower the lattice's part, above all where the spins are disordered. In our test at 300 K, MnF₂, MnO and MnTe, and NiO and Fe₂O₃ with a U, came out at 0.7 to 1.4 times their measured conductivities, but Cr₂O₃ at 3.4 times.", "The strongest bonds set the cubic forces' share, which says little of a loosely held atom.", "The carriers' medians are weighted by the heat that each mode carries, and that of the free path needn't be the product of the other two. These medians follow whichever modes still carry the heat, so more scattering can raise them.", "Branches are counted from the lowest at each wavevector.", "The phonons' mesh has 315 wavevectors, and a listed mode's share of the heat is that of all its equivalent wavevectors together. The modes nearest Γ also stand for the longer waves that the mesh misses, so their shares, and those of the lowest frequencies, depend on the mesh.", "Tunnelling between branches is in the conductivity, and is left out of the shares of the heat and of the medians.", "The grains' walls are taken to scatter every phonon. The values by axis within one grain have the bulk crystal's tunnelling.", "An element's sites are numbered in the order in which the structure lists them.", "The heat capacity and the diffusivity too are the vibrations' alone.", "Wavevectors q are in the reciprocal axes of the conventional cell.", "The remaining notes are on the crystal's structure and ground state.", "r²SCAN can choose the wrong magnetic order, or give one to a crystal that really has none."], "caution": "The crystal's structure or ground state is in some doubt; see the notes after the results.", "values": {"conductivity_W_per_m_K": 16, "conductivity_by_axis_W_per_m_K": {"a": 13, "b": 15, "c": 19}, "isotopically_pure_conductivity_W_per_m_K": 16, "conductivity_in_100_nm_grains_W_per_m_K": 10, "conductivity_by_axis_within_one_100_nm_grain_W_per_m_K": {"a": 8.0, "b": 9.0, "c": 14}, "frequency_below_which_heat_is_carried_in_100_nm_grains_cm-1": {"50%": 136, "90%": 258}, "percent_of_heat_by_the_lowest_three_branches_in_100_nm_grains": 53, "lattice_thermal_diffusivity_mm2_per_s": 5.8, "isochoric_heat_capacity_MJ_per_m3_K": 2.71, "heat_carriers": {"median_free_path_nm": 42, "median_speed_km_per_s": 4.0, "median_lifetime_ps": 9.5, "percent_of_heat_capacity_that_carries_half_the_heat": 1.6}, "frequency_below_which_heat_is_carried_cm-1": {"50%": 112, "90%": 229}, "percent_of_heat_by_frequency_cm-1": {"0 to 50": 11, "50 to 100": 34, "100 to 150": 28, "150 to 200": 13, "200 to 250": 6, "250 to 300": 5, "over 300": 3}, "percent_of_heat_by_branch": {"1": 20, "2": 21, "3": 24, "4": 5, "5": 6, "6": 1, "7 to 60": 23}, "modes_that_carry_the_most_heat": [{"branch": 3, "at": "q = (0, 1/7, 0)", "equivalent_wavevectors": 2, "frequency_cm-1": 52, "speed_km_per_s": 7.6, "lifetime_ps": 47, "percent_of_heat": 2.6}, {"branch": 3, "at": "q = (1/5, 1/7, 1/9)", "equivalent_wavevectors": 8, "frequency_cm-1": 94, "speed_km_per_s": 6.6, "lifetime_ps": 15, "percent_of_heat": 2.4}, {"branch": 3, "at": "q = (1/5, 0, 1/9)", "equivalent_wavevectors": 4, "frequency_cm-1": 79, "speed_km_per_s": 6.7, "lifetime_ps": 20, "percent_of_heat": 1.9}, {"branch": 3, "at": "q = (1/5, 0, 0)", "equivalent_wavevectors": 2, "frequency_cm-1": 69, "speed_km_per_s": 7.5, "lifetime_ps": 24, "percent_of_heat": 1.9}, {"branch": 3, "at": "q = (0, 0, 1/9)", "equivalent_wavevectors": 2, "frequency_cm-1": 57, "speed_km_per_s": 7.5, "lifetime_ps": 31, "percent_of_heat": 1.9}, {"branch": 3, "at": "q = (1/5, 1/7, 0)", "equivalent_wavevectors": 4, "frequency_cm-1": 85, "speed_km_per_s": 7.2, "lifetime_ps": 17, "percent_of_heat": 1.9}, {"branch": 3, "at": "q = (0, 1/7, 1/9)", "equivalent_wavevectors": 4, "frequency_cm-1": 74, "speed_km_per_s": 7.1, "lifetime_ps": 17, "percent_of_heat": 1.6}, {"branch": 2, "at": "q = (0, 1/7, 0)", "equivalent_wavevectors": 2, "frequency_cm-1": 31, "speed_km_per_s": 4.6, "lifetime_ps": 73, "percent_of_heat": 1.5}], "heat_capacity_weighted_anharmonic_linewidth_percent_of_frequency": 0.52, "cubic_forces_at_classical_thermal_displacements_percent_of_harmonic": 13, "four_phonon_percent_of_heat_carrying_phonons_scattering": 3, "tunnelling_percent_of_conductivity": 2}, "structure": {"cell": {"a": 7.457, "b": 7.073, "c": 4.99}, "sites": [["Sc", "4d", 0.2458, 0.0954, 0.25], ["Fe", "4c", 0.6154, 0.25, 0], ["Fe", "4d", 0.114, 0.4883, 0.25], ["Si", "4c", 0.9501, 0.25, 0], ["Si", "4d", 0.4148, 0.4498, 0.25]], "relaxed_in": "r²SCAN", "starting_structure": "a measured one from the Crystallography Open Database"}, "ground_state": {"method": "r²SCAN", "program": "dft", "energy_above_hull_meV_per_atom": 0, "magnetic_order": "antiferromagnetic"}, "notes_on_the_results": {"notes": ["The conductivity would be 4% higher without four-phonon scattering, and unchanged in the relaxation-time approximation.", "Our own correction for the longest sound waves, which phono3py's mesh samples poorly, gives 12% of the conductivity.", "By the fitted force constants, the lowest optical mode at Γ is 139 cm⁻¹, moving the atoms mostly along c, with 70% of its kinetic energy on Fe (52% on Fe1 and 18% on Fe2) and 29% on Si (25% on Si1); and the lowest mode of the waves that double the cell, at q = (1/2, 0, 0), is 72 cm⁻¹, moving the atoms mostly along c, with 40% of its kinetic energy on Fe (38% on Fe2), 34% on Si (25% on Si1) and 26% on Sc.", "A separate calculation of its harmonic spectrum, by frozen waves, found no imaginary mode at its own wavevectors.", "The remaining notes are on the crystal's structure and ground state.", "Calculated moments can open a gap as narrow as this crystal's in one that is really a metal, as r²SCAN's do in TaSe₂, though a real gap may also be wider."]}, "run_times": {"this_property": ["Drawing of randomly displaced supercells: 2 s on 4 vCPUs (Intel Xeon).", "r²SCAN single point, 74 runs (spin-polarised): from 1.8 min (60 atoms, 24 k-points) to 8.9 min (100 atoms, 36 k-points) on 16 vCPUs (AMD EPYC), summing to 5.8 h.", "phono3py and FourPhonon, phonon Boltzmann transport with three-phonon scattering and randomly sampled four-phonon processes, after a fit of force constants to given forces (20 atoms, 315 three-phonon q-points): 3.9 min on 16 vCPUs (AMD EPYC).", "Together these used 94 vCPU-hours."]}}